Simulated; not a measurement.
{"material": "amorphous Ge₄₈Se₃₂Te₂₀", "family": "selector and phase-change alloys", "design": {"base": "Ge", "second": "Te", "second_percent": 20, "third": "Se", "third_percent": 32, "fourth": null, "fourth_percent": 0}, "nominal_atomic_percent": {"Ge": 48.0, "Se": 32.0, "Te": 20.0}, "method": "One cell of this glass, which learned potentials quenched from the melt and DFT then relaxed. One cell's values scatter about the glass's. The melts were cooled under a load, which was chosen to bring six trial glasses near their measured densities. So fast a quench leaves more disorder than a real glass has, and the composition may really crystallise or unmix. VASP then calculated the cells in r²SCAN+rVV10 at one k-point, without spin. A cell counts as relaxed if no force is over 0.15 eV/Å. A learned potential proposes how the ions follow a strain or a field, and directions in which it slides are pinned. That can leave one cell's modulus a fifth too high. The moduli are Voigt's averages, an upper bound. Neighbours are counted within 0.4 Å of the sum of their covalent radii but not across four-membered rings, and their means are over the atoms. The mean bond length averages each kind of bond's median. The formation energy is from the elements' crystals and molecules, whose runs had their own cutoff and k-meshes, with no correction. The electrons' responses are plain r²SCAN's. The spectrum is of independent electrons on a finer mesh, with the empty bands raised by HSE06's shift. Tauc's line is fitted where α is 100,000 to 400,000 per cm. The index is at 1550 nm, from that spectrum alone. The index leaves out the defects' absorption, below the Tauc gap or under 0.25 eV in r²SCAN. A nearly gapless cell's index can be a fifth from the others'.", "check_against_measurements": {"summary": "Against measurements on chalcogenide films and glasses, this method's mean error, and its root-mean-square error in a change, were: density 3% low and 4% (32 cases, and 1 with no value); Young's modulus 14% low and 20% (32 cases); index 7% high and 11% (18 cases); dielectric constant κ 4% high and 24% (8 cases, and 2 with no value); Tauc gap 22% low and 29% (27 cases). Over amorphous materials of all sorts, they were 1% high and 2% for 50 bond lengths, and 1% high and 13% for 53 coordination numbers. Between like materials the Tauc gap did no better than predicting no change. There were too few cases to judge dielectric constant κ. No formation energy or thermal conductivity was compared.", "properties": {"density": {"bar": "met", "least_change_taken_as_resolved": "10%"}, "Young's modulus": {"bar": "missed, with an error in a change of 20%, against a bar of 13% and 44% for predicting no change", "least_change_taken_as_resolved": "22%"}, "refractive index": {"bar": "missed, with an error in a change of 11%, against a bar of 3.5% and 22% for predicting no change", "least_change_taken_as_resolved": "13%"}, "mean bond length": {"bar": "missed, with an error in a change of 2.7% among films, against a bar of 2% and 22% for predicting no change", "least_change_taken_as_resolved": "4%"}, "mean coordination number": {"bar": "missed, with an error in a change of 13% (15% among films), against a bar of 10% and 69% for predicting no change", "least_change_taken_as_resolved": "17%"}}, "failed": {"Tauc gap, between like materials": "an error in a change of 29%, against a bar of 9% and 24% for predicting no change"}}, "atoms_in_the_cell": {"Ge": 48, "Se": 32, "Te": 20}, "density_g_per_cm3": 4.899, "youngs_modulus_gpa": 26.647, "mean_coordination": 2.96, "mean_bond_length_angstrom": 2.546, "formation_energy_ev_per_atom": -0.064, "bulk_modulus_gpa": 20.133, "shear_modulus_gpa": 10.414, "failures": [], "structure_from_the_learned_potential": {"cubic_cell_side_angstrom": 14.178, "positions_angstrom": {"Ge": [[7.198, 10.048, 4.497], [11.707, 2.793, 0.63], [9.128, 4.269, 5.443], [12.445, 13.409, 7.131], [7.024, 12.33, 11.871], [0.97, 1.854, 8.682], [1.778, 8.18, 13.752], [1.622, 10.136, 2.734], [6.801, 10.033, 8.208], [13.389, 7.279, 4.942], [3.527, 10.64, 5.992], [12.955, 10.547, 0.082], [6.633, 7.357, 13.276], [11.213, 1.416, 7.173], [2.736, 3.11, 5.229], [8.14, 10.771, 10.218], [4.908, 2.904, 1.809], [0.498, 6.477, 2.834], [8.04, 1.803, 13.381], [3.728, 8.774, 11.351], [5.741, 4.854, 6.655], [8.323, 9.71, 1.079], [7.72, 4.934, 2.32], [9.298, 11.885, 6.87], [4.944, 8.342, 8.074], [1.014, 12.569, 10.831], [2.753, 2.473, 2.878], [11.316, 6.294, 8.401], [1.492, 12.459, 6.109], [6.527, 7.115, 3.087], [13.23, 2.869, 7.417], [11.963, 9.1, 10.687], [1.076, 4.154, 2.083], [11.774, 13.378, 3.677], [1.257, 1.269, 13.447], [10.526, 0.606, 10.946], [10.827, 13.428, 13.895], [9.499, 8.771, 10.951], [7.289, 12.191, 0.247], [5.908, 4.959, 12.963], [0.463, 3.952, 5.717], [2.852, 13.37, 4.111], [1.105, 5.868, 9.044], [7.857, 13.594, 5.548], [3.346, 13.301, 12.557], [5.499, 1.538, 14.037], [13.492, 8.149, 13.918], [4.193, 1.521, 6.366]], "Se": [[4.823, 12.202, 10.965], [2.795, 6.709, 12.172], [8.745, 8.409, 3.228], [10.494, 2.539, 12.576], [13.392, 3.782, 3.666], [3.022, 9.308, 9.152], [0.771, 11.577, 1.019], [8.608, 9.515, 6.668], [4.973, 0.255, 4.473], [4.053, 5.047, 4.972], [12.949, 7.235, 11.825], [8.046, 4.348, 14.149], [5.928, 8.688, 0.947], [0.964, 6.193, 6.427], [8.303, 12.087, 3.662], [3.771, 11.129, 3.406], [9.925, 4.794, 3.152], [8.657, 0.035, 0.858], [2.431, 3.708, 8.915], [4.261, 8.352, 5.818], [12.453, 0.467, 1.092], [10.993, 11.257, 1.16], [12.67, 6.84, 1.472], [11.466, 11.636, 5.83], [2.727, 10.207, 12.947], [6.102, 8.712, 11.334], [1.79, 0.397, 2.263], [11.237, 5.435, 6.216], [7.485, 6.183, 5.781], [9.974, 11.956, 9.201], [6.786, 2.916, 3.256], [2.45, 7.987, 1.935]], "Te": [[13.901, 0.287, 5.206], [7.742, 0.489, 10.973], [2.792, 14.143, 8.003], [12.791, 11.46, 11.782], [5.683, 12.051, 7.023], [5.134, 5.935, 8.956], [12.94, 4.488, 9.569], [10.171, 1.161, 4.781], [14.007, 11.789, 8.503], [0.094, 3.758, 13.831], [9.019, 6.569, 9.609], [14.124, 0.9, 11.001], [9.756, 2.466, 8.941], [4.891, 13.287, 0.727], [12.606, 8.576, 8.227], [0.105, 9.91, 4.751], [4.344, 5.243, 0.952], [9.288, 7.785, 13.395], [6.354, 2.433, 7.434], [3.666, 1.909, 12.165]]}}, "structure_relaxed_by_dft": {"cubic_cell_side_angstrom": 14.266, "positions_angstrom": {"Ge": [[7.256, 10.136, 4.536], [11.727, 2.282, 0.506], [9.296, 4.375, 5.717], [12.585, 13.476, 7.104], [7.012, 12.48, 11.888], [1.084, 1.835, 8.81], [1.816, 8.284, 13.816], [1.663, 10.164, 2.763], [6.795, 10.182, 8.313], [13.565, 7.172, 4.871], [3.488, 10.667, 6.027], [13.056, 10.572, 0.136], [6.61, 7.571, 13.424], [11.349, 1.36, 7.273], [2.746, 3.105, 5.176], [8.18, 10.919, 10.28], [5.002, 2.873, 1.794], [0.692, 6.514, 2.807], [8.178, 1.988, 13.439], [3.75, 8.855, 11.395], [5.685, 4.921, 6.661], [8.274, 9.801, 1.218], [7.844, 4.97, 2.543], [9.327, 12.003, 7.007], [5.014, 8.424, 8.128], [1.028, 12.654, 10.957], [2.793, 2.523, 2.801], [11.444, 6.411, 8.478], [1.461, 12.703, 6.092], [6.565, 6.992, 3.409], [13.46, 2.709, 7.452], [12.015, 9.194, 10.863], [1.018, 4.128, 2.09], [10.97, 13.001, 3.659], [1.227, 1.23, 13.51], [10.507, 0.646, 11.075], [10.605, 13.08, 13.655], [9.526, 8.922, 11.056], [7.305, 12.22, 0.138], [6.23, 5.075, 13.213], [0.507, 3.933, 5.768], [2.848, 13.514, 4.068], [1.054, 5.837, 9.123], [7.963, 13.828, 5.765], [3.369, 13.486, 12.575], [5.582, 1.494, 14.101], [13.619, 8.195, 14.056], [4.219, 1.533, 6.323]], "Se": [[4.801, 12.378, 10.964], [2.926, 6.786, 12.34], [8.726, 8.395, 3.411], [10.704, 2.697, 12.503], [13.481, 3.809, 3.747], [3.033, 9.325, 9.178], [0.767, 11.634, 1.097], [8.579, 9.641, 6.718], [5.018, 0.232, 4.45], [4.082, 5.05, 4.904], [12.856, 7.27, 12.034], [8.36, 4.778, 0.209], [5.867, 8.983, 0.919], [0.991, 6.182, 6.52], [8.44, 12.354, 3.787], [3.781, 11.235, 3.439], [10.042, 4.753, 3.394], [8.696, 14.231, 0.698], [2.475, 3.732, 9.096], [4.541, 8.452, 5.816], [12.602, 14.245, 0.232], [10.974, 11.052, 1.114], [12.866, 6.875, 1.56], [11.471, 11.704, 5.858], [2.689, 10.323, 12.934], [6.106, 8.836, 11.378], [1.842, 0.441, 2.152], [11.165, 5.982, 6.192], [7.474, 6.234, 5.807], [10.088, 12.055, 9.29], [6.922, 2.826, 3.213], [2.567, 8.047, 1.901]], "Te": [[13.963, 0.256, 5.144], [7.696, 0.58, 11.056], [2.861, 14.256, 8.007], [12.832, 11.543, 11.91], [5.669, 12.151, 7.01], [5.208, 5.994, 9.003], [12.981, 4.436, 9.518], [10.3, 1.222, 4.903], [14.13, 11.9, 8.528], [14.185, 3.659, 14.007], [9.179, 6.64, 9.757], [14.166, 0.873, 11.033], [9.801, 2.359, 8.993], [4.902, 13.273, 0.64], [12.757, 8.676, 8.427], [0.118, 9.806, 4.749], [4.504, 5.272, 0.991], [9.284, 8.023, 13.525], [6.345, 2.505, 7.42], [3.637, 2.006, 12.306]]}}, "run_times": ["melt and quench on a learned NEP in LAMMPS, and an anneal on PET-MAD-S 1.6, 6 runs (100 atoms): 723 to 1,436 s each on 4 vCPUs (AMD EPYC, Intel Xeon).", "r²SCAN+rVV10 relaxation in VASP, 6 runs (100 atoms): 403 to 737 s each on 16 vCPUs (AMD EPYC, Intel Xeon).", "r²SCAN response to a field in VASP, 3 runs (100 atoms): 1,287 to 2,384 s each on 16 vCPUs (AMD EPYC, Intel Xeon).", "r²SCAN+rVV10 force constants in VASP, 3 runs (100 atoms): 403 to 696 s each on 16 vCPUs (AMD EPYC).", "r²SCAN+rVV10 elastic constants in VASP, 6 runs (100 atoms): 512 to 1,371 s each on 16 vCPUs (AMD EPYC, Intel Xeon).", "HSE06 levels in VASP, 4 runs (100 atoms): 160 to 201 s each on 16 vCPUs (AMD EPYC, Intel Xeon).", "r²SCAN optical spectrum in VASP, 4 runs (100 atoms): 349 to 595 s each on 16 vCPUs (AMD EPYC, Intel Xeon).", "r²SCAN response to a field in VASP, with no result: 128 s on 16 vCPUs (Intel Xeon)."]}